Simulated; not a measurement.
{"formula": "Ce3Ir2B2N3", "space_group": "I4/mmm", "property": "Bader charges", "method": {"name": "r²SCAN, with Bader's analysis of the density", "program": "our DFT code", "known_error": "In our tests on over 100 crystals, our DFT code's and VASP's mean charges of an element differed by 0.01 e in the median, and by about 0.3 e at most, in perchlorates, where our DFT code's match a calculation with all the electrons."}, "notes": ["Sites are numbered by element in the order of the structure's list, and are given only where an element's atoms differ by 0.05 e or more.", "A Bader charge is not an oxidation state: in a salt it's usually smaller, and in an alloy it also counts how the atoms share the space.", "Our own script averages the atoms' charges, and gives any maximum of the density on a bond between two like atoms of a non-metal or metalloid to those atoms.", "Electrons between the atoms, as in an electride, count as an atom's unless the density has a maximum there.", "The values leave out spin–orbit coupling.", "The remaining notes are on the crystal's structure and ground state.", "r²SCAN leaves the 4f electron of trivalent Ce at the Fermi level, which can make an insulator a metal. A partly filled 4f shell has several states in r²SCAN, and a calculation can end in one that is up to 0.1 eV per atom above the lowest.", "r²SCAN can give a metal moments that are too large, or that the real one lacks, and can choose the wrong order."], "values": {"mean_charges_e": {"Ce": 1.79, "Ir": -0.68, "B": 0.84, "N": -1.89}, "charges_of_unlike_sites_e": {"N1": -1.77, "N2": -1.95}, "mean_basin_volumes_Å3": {"Ce": 18.3, "Ir": 17.0, "B": 4.9, "N": 14.9}}, "structure": {"cell": {"a": 3.789, "c": 20.003}, "sites": [["Ce", "2a", 0, 0, 0], ["Ce", "4e", 0, 0, 0.3752], ["Ir", "4d", 0, 0.5, 0.25], ["B", "4e", 0, 0, 0.1943], ["N", "2b", 0, 0, 0.5], ["N", "4e", 0, 0, 0.1192]], "relaxed_in": "r²SCAN", "starting_structure": "a calculated one, made by putting other elements into a structure from the Materials Project or the Crystallography Open Database and relaxing it with the learned potential PET-OMat"}, "ground_state": {"method": "r²SCAN", "program": "our DFT code", "energy_above_hull_meV_per_atom": 11, "magnetic_order": "ferromagnetic"}, "run_times": {"this_property": ["Our DFT code, r²SCAN single point with Bader charges (10 atoms, 1,152 k-points, spin-polarised): 38 s on 16 vCPUs (Intel Xeon)."]}}